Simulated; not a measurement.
{"formula": "Sn6As2Te3S", "space_group": "C2/m", "property": "electric field gradients and quadrupole couplings", "method": {"name": "r²SCAN+rVV10", "program": "dft", "known_error": "In our tests on 74 crystals, 83 quadrupole couplings of various elements lay typically 10% from the measured ones, and within 25% four times in five, though small ones can be far off."}, "notes": ["The gradients are for atoms at rest. Vzz is the tensor's principal value of largest size. A coupling is the size of eQVzz/h, for the isotope's tabulated quadrupole moment Q (Stone, IAEA, INDC(NDS)-0833, 2021). A site's number counts its element's sites in the structure's order.", "Spin–orbit coupling is left out, which can move the gradients at and beside Sn and Te. In our tests it moved some heavy elements' by next to nothing, and Bi's in Bi₂Se₃ by over half."], "caution": "Some of these results are doubtful; see the notes after them.", "structure": {"cell": {"a": 18.697, "b": 4.213, "c": 8.554, "beta": 103.74}, "sites": [["Sn", "4i", 0.1632, 0, 0.5999], ["Sn", "4i", 0.1731, 0, 0.0662], ["Sn", "4i", 0.4931, 0, 0.2642], ["As", "4i", 0.3342, 0, 0.1663], ["Te", "2a", 0, 0, 0], ["Te", "4i", 0.3323, 0, 0.6659], ["S", "2c", 0, 0, 0.5]], "relaxed_in": "r²SCAN+rVV10", "starting_structure": "a calculated one from the Alexandria database"}, "values": {"sites": {"Sn1": {"Vzz_1e21_V_per_m2": 7.92, "asymmetry": 0.13}, "Sn2": {"Vzz_1e21_V_per_m2": 2.37, "asymmetry": 0.34}, "Sn3": {"Vzz_1e21_V_per_m2": -7.74, "asymmetry": 0.05}, "As": {"Vzz_1e21_V_per_m2": -2.93, "asymmetry": 0.56, "Vzz_axis": "at 70° to its shortest bond (to Sn)", "isotope": "75As", "quadrupole_coupling_size_MHz": 22.1, "highest_NQR_line_MHz": 11.6}, "Te1": {"Vzz_1e21_V_per_m2": 7.89, "asymmetry": 0.61}, "Te2": {"Vzz_1e21_V_per_m2": 9.0, "asymmetry": 0.35}, "S": {"Vzz_1e21_V_per_m2": -1.9, "asymmetry": 0.74, "isotope": "33S", "quadrupole_coupling_size_MHz": 3.18, "highest_NQR_line_MHz": 1.73}}}, "ground_state": {"method": "r²SCAN+rVV10", "program": "dft", "energy_above_hull_meV_per_atom": 55, "magnetic_order": "none"}, "notes_on_the_results": {"notes": ["At As, a coarser mesh of k-points changes the gradient by 13%.", "By Löwdin's projections, As's p orbital along the axis of Vzz holds 1.24 electrons, and the two across it 1.19 each on average. These counts move charge from anions to cations, so they compare only between sites with like neighbours, and to about 0.03 electron. In our tests an imbalance of under 0.2 electron followed the gradient poorly.", "At Sn1, Sn2, Sn3, Te1, Te2 and S, a coarser mesh of k-points may change the gradient by up to a quarter, or by 0.04 × 10²¹ V/m² where it is small."]}, "run_times": {"this_property": ["r²SCAN+rVV10 single point with electric field gradients, 2 runs (12 atoms): 15 s (288 k-points) and 19 s (600 k-points) on 16 vCPUs (AMD EPYC).", "r²SCAN+rVV10 single point (12 atoms, 288 k-points): 23 s on 16 vCPUs (AMD EPYC).", "Together these used 15 vCPU-minutes."]}}